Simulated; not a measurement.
{"property": "migration barrier of a dopant or an impurity", "host": "NiSi", "host_structure": "orthorhombic", "guest": "Mo", "defect": "Mo on a site of Ni, paired with a vacancy of Ni", "definition": "The highest point of the lowest path that was found on which the guest can travel without end in at least one direction, counted from the defect's lowest form (a form is a relaxed local minimum). As for diffusion in equilibrium, the path needn't pass through that form, though a guest that starts there has to get out of it first. Only paths on which the vacancy stays within 4.3 Å of the guest's site count, so the path has any way that the vacancy needs round the guest as well as their exchange. At most one host atom may be on a site of another element, and it has to stay near the guest. It leaves out the energy to form the vacancy.", "method": "Plane-wave PAW DFT in our DFT code, on the host's r²SCAN lattice, with the supercell fixed and all atoms free. Forms were relaxed from many starts and joined by climbing-image elastic bands, in r²SCAN at 420 eV, in 96 sites with 2×2×2 k-points. In all it took 40 relaxations and 75 bands in r²SCAN. r²SCAN's barrier is from single points on the deciding structures, at 520 eV with 4×4×4 k-points. It has no spin polarisation. There is no zero-point, thermal, spin–orbit or added dispersion term.", "known_errors": "r²SCAN missed 10 measured activation energies of solutes in Cu and Al by 0.23 eV on average (at worst 0.56 too low). No other host was checked. The search can miss a lower form or path. A second one, with other random starts and twice the effort, moved 3 of 97 barriers by over 0.1 eV. VASP, on the same structures, came within 0.02 eV of 18 r²SCAN barriers of closed-shell defects in hosts with a gap, on average, and 0.11 at worst.", "migration_barrier_eV": {"r2SCAN": 2.38}, "r2SCAN_barrier_is_for_travel": "along [0 1 0]", "highest_hop_in_which_the_guest_moves": {"top_over_the_lowest_form_eV": {"r2SCAN": 2.02}, "top_over_its_own_lower_end_in_r2SCAN_as_relaxed_eV": 1.95}, "directions": {"about": "These are r²SCAN's as relaxed, and those by extent count from form A. Directions and planes are in the conventional cell, and stand for their equivalents, which together may span more dimensions than one path does. All but the lowest had a lighter search, and so are upper bounds.", "r2SCAN_barriers_by_extent_of_travel_eV": {"along [0 1 0]": 2.34, "in all three dimensions": 2.5}}, "path": {"about": "Structures and energies here are r²SCAN's as relaxed, before the final single points, and energies count from form A. A letter stands for all of a form's copies by symmetry, and a hop may be taken either way. Up to five of the lowest forms are listed, with those on the path. Other atoms than those named may lie well off their sites.", "forms": {"A": {"r2SCAN_energy_eV": 0.0, "is": "Mo on a site of Ni, with a site of Ni empty 2.7 Å from its own. Nearest to the guest are 6 Si at 2.36 to 2.52 Å and 3 Ni at 2.67 to 2.77 Å."}, "B": {"r2SCAN_energy_eV": 0.02, "is": "Mo on a site of Ni, with a site of Ni empty 4.3 Å from its own. Nearest to the guest are 6 Si at 2.36 to 2.50 Å and 4 Ni at 2.66 to 2.80 Å."}, "C": {"r2SCAN_energy_eV": 0.02, "is": "Mo on a site of Ni, with a site of Ni empty 4.1 Å from its own. Nearest to the guest are 6 Si at 2.35 to 2.50 Å and 4 Ni at 2.67 to 2.79 Å."}, "D": {"r2SCAN_energy_eV": 0.06, "is": "Mo on a site of Ni, with a site of Ni empty 4.2 Å from its own. Nearest to the guest are 6 Si at 2.39 to 2.50 Å and 4 Ni at 2.69 to 2.77 Å."}, "E": {"r2SCAN_energy_eV": 0.07, "is": "Mo on a site of Ni, with a site of Ni empty 4.2 Å from its own. Nearest to the guest are 6 Si at 2.35 to 2.52 Å and 4 Ni at 2.70 to 2.75 Å."}, "F": {"r2SCAN_energy_eV": 2.08, "is": "Mo on a site of Ni, with a site of Ni empty 4.2 Å from its own. Nearest to the guest are 6 Si at 2.45 to 2.56 Å, 4 Ni at 2.70 to 2.81 Å, 1 Si at 3.00 Å and at least 1 Ni at 3.06 Å."}}, "hops": [{"hop": 1, "between": ["A", "D"], "largest_moves": "Ni by 2.7 Å", "r2SCAN_energies_along_it_eV": [0.0, 0.33, 1.28, 1.91, 2.17, 1.83, 1.09, 0.33, 0.06]}, {"hop": 2, "between": ["D", "F"], "largest_moves": "Ni by 2.1 Å", "r2SCAN_energies_along_it_eV": [0.06, 0.2, 0.59, 1.12, 1.54, 2.03, 2.22, 2.13, 2.08]}, {"hop": 3, "between": ["F", "F"], "largest_moves": "Si by 1.8 Å", "r2SCAN_energies_along_it_eV": [2.08, 2.23, 2.34, 2.3, 2.15, 2.08], "is_the_highest": true}, {"hop": 4, "between": ["A", "A"], "largest_moves": "Mo by 2.3 Å", "r2SCAN_energies_along_it_eV": [0.0, 0.28, 1.22, 1.95, 1.25, 0.24, 0.0]}], "a_sequence_of_hops_that_repeats": [1, 2, 3, 2, 1, 4], "at_the_highest_saddle": "Nearest to the guest are 6 Si at 2.45 to 2.55 Å, 4 Ni at 2.71 to 2.82 Å and 1 Si at 2.98 Å."}, "r2SCAN_as_relaxed_by_sites_in_the_supercell_eV": {"96": 2.34}, "structures": {"about": "The cells are the host's r²SCAN ones. The atoms are those within 4.5 Å of the guest, in Å from it, as r²SCAN relaxed them. The saddle needn't lie beside the lowest form.", "space_group": "Pnma (62)", "conventional_cell_ang": [[5.101, 0.0, 0.0], [0.0, 3.352, 0.0], [0.0, 0.0, 5.566]], "supercell_ang": [[0.0, 0.0, -11.131], [0.0, -10.057, -5.566], [-10.202, 0.0, -5.566]], "lowest_form": ["Mo 0.00 0.00 0.00", "Si -1.86 -0.07 -1.46", "Si 1.65 1.71 -0.45", "Si -1.02 1.58 1.55", "Si 1.63 -1.80 -0.40", "Si -0.99 -1.67 1.54", "Si 0.83 -0.05 2.38", "Ni -0.12 -1.78 -1.98", "Ni 2.59 -0.06 0.86", "Ni -2.64 -0.08 0.85", "Si 0.82 0.11 -2.91", "Ni -0.04 3.16 0.24", "Ni -0.05 -3.31 0.25", "Si 3.42 -0.07 -1.34", "Si -1.68 3.22 -1.34", "Si -3.56 1.63 -0.38", "Ni 2.52 1.66 -2.57", "Ni 2.44 -1.78 -2.57", "Si -3.56 -1.77 -0.39", "Si -1.71 -3.41 -1.29", "Ni -0.12 1.61 3.74", "Ni -0.11 -1.72 3.72", "Ni -2.77 1.65 -2.59", "Ni -2.71 -1.81 -2.61", "Si 0.85 3.28 2.45", "Ni 2.43 1.60 3.03", "Ni 2.41 -1.73 3.04", "Ni 2.53 3.32 0.93", "Ni -2.59 3.29 0.90", "Si 0.82 -3.43 2.47", "Ni 2.51 -3.44 0.93", "Ni -2.68 1.61 3.05", "Si -0.98 1.65 -3.92", "Ni -2.58 -3.40 0.91", "Ni -2.65 -1.74 3.04"], "highest_saddle": ["Mo 0.00 0.00 0.00", "Si -2.16 0.05 -1.14", "Si 1.71 -1.74 -0.36", "Si 1.71 1.75 -0.36", "Si -0.98 -1.63 1.59", "Si -0.98 1.64 1.58", "Si 0.86 0.01 2.40", "Ni 0.00 -1.93 -1.90", "Ni -0.01 1.94 -1.90", "Ni 2.65 0.01 0.90", "Ni -2.63 0.00 1.02", "Si 1.10 0.01 -2.77", "Ni -1.06 0.01 -2.93", "Ni 0.00 -3.23 0.29", "Ni 0.00 3.25 0.29", "Si 3.50 0.01 -1.30", "Si -1.72 -3.21 -1.26", "Si -1.72 3.23 -1.26", "Si -3.55 -1.76 -0.32", "Si -3.57 1.78 -0.30", "Ni 2.55 -1.76 -2.54", "Ni 2.55 1.78 -2.53", "Ni -0.07 -1.67 3.75", "Ni -0.08 1.69 3.75", "Si 0.89 -3.35 2.49", "Ni 2.46 -1.64 3.07", "Ni 2.46 1.66 3.07", "Si 0.89 3.36 2.49", "Ni 2.59 -3.35 0.98", "Ni -2.55 -3.39 0.98", "Ni 2.59 3.36 0.98", "Ni -2.55 3.41 0.98", "Ni -2.64 -1.69 3.07", "Ni -2.64 1.71 3.07"]}, "warnings_in_any_run_including_those_set_aside": {"cutoff_below_recommended": "The cutoff of 420 eV is below the recommended 500 eV.", "neb_electronic_states": "The barrier may be based on energies from two different electronic states.", "neb_end_point": "The first end point is at least 1.484 eV higher than another geometry on the same side of the energy maximum, so the barrier from this end point is underestimated.", "barrier_in_doubt": "The path is highest at an end point, so it has no barrier, to the accuracy of force_tolerance."}, "run_times": ["a stretch of the search, which is many r²SCAN relaxations and elastic bands, in our DFT code, 5 runs (95 atoms): 4,886 to 6,706 s each on 16 vCPUs (AMD EPYC).", "r²SCAN single point, at the higher cutoff and on the finer mesh, in our DFT code, 11 runs (95 atoms): 159 to 266 s each on 16 vCPUs (AMD EPYC)."]}